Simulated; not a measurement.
{"formula": "AgMn5Cl12", "space_group": "C2/m", "property": "electric field gradients and quadrupole couplings", "method": {"name": "r²SCAN+U+rVV10 (U = 1.7 eV on Mn)", "program": "dft", "known_error": "In our tests on 74 crystals, none a known magnet or with a U, 83 quadrupole couplings lay typically 10% from the measured ones, but small ones can be far off, and in four salts with nearly degenerate d orbitals Fe's Mössbauer splittings were mostly 1.6 to 3 times too large."}, "notes": ["The gradients are for atoms at rest. Vzz is the tensor's principal value of largest size. A coupling is the size of eQVzz/h, for the isotope's tabulated quadrupole moment Q (Stone, IAEA, INDC(NDS)-0833, 2021). A site's number counts its element's sites in the structure's order.", "The gradients are those of the magnetic state, whose order, uneven filling of the orbitals or slight distortion can give a site a gradient or an asymmetry that the structure's symmetry forbids. Where it makes a site's atoms differ, the largest is given. An NQR line leaves out the hyperfine field of that order, which would split it.", "The remaining notes are on the crystal's structure and ground state.", "r²SCAN+U+rVV10 can choose the wrong magnetic order, or give one to a crystal that really has none."], "caution": "The crystal's structure or ground state is in some doubt; see the notes after the results.", "structure": {"cell": {"a": 6.344, "b": 11.185, "c": 11.767, "beta": 80.78}, "sites": [["Ag", "2a", 0, 0, 0], ["Mn", "2d", 0, 0.5, 0.5], ["Mn", "4g", 0, 0.3278, 0], ["Mn", "4h", 0, 0.1671, 0.5], ["Cl", "4i", 0.1304, 0, 0.6195], ["Cl", "4i", 0.2912, 0, 0.1163], ["Cl", "8j", 0.1308, 0.3337, 0.6195], ["Cl", "8j", 0.2173, 0.1741, 0.8754]], "relaxed_in": "r²SCAN+U+rVV10 (U = 1.7 eV on Mn)", "starting_structure": "a calculated one from the Alexandria database"}, "values": {"sites": {"Ag": {"Vzz_1e21_V_per_m2": 13.1, "asymmetry": 0.03}, "Mn1": {"Vzz_1e21_V_per_m2": 0.98, "asymmetry": 0.35, "isotope": "55Mn", "quadrupole_coupling_size_MHz": 7.83, "highest_NQR_line_MHz": 2.3}, "Mn2": {"Vzz_1e21_V_per_m2": -1.79, "asymmetry": 0.04, "isotope": "55Mn", "quadrupole_coupling_size_MHz": 14.3, "highest_NQR_line_MHz": 4.29}, "Mn3": {"Vzz_1e21_V_per_m2": 1.01, "asymmetry": 0.4, "isotope": "55Mn", "quadrupole_coupling_size_MHz": 8.03, "highest_NQR_line_MHz": 2.34}, "Cl1": {"Vzz_1e21_V_per_m2": -2.48, "asymmetry": 0.14, "Vzz_axis": "at 62° to its shortest bond (to Mn)", "isotope": "35Cl", "quadrupole_coupling_size_MHz": 4.91, "highest_NQR_line_MHz": 2.46}, "Cl2": {"Vzz_1e21_V_per_m2": 10.3, "asymmetry": 0.28, "Vzz_axis": "towards a neighbouring Ag", "isotope": "35Cl", "quadrupole_coupling_size_MHz": 20.4, "highest_NQR_line_MHz": 10.3}, "Cl3": {"Vzz_1e21_V_per_m2": -2.36, "asymmetry": 0.16, "Vzz_axis": "at 60° to its shortest bond (to Mn)", "isotope": "35Cl", "quadrupole_coupling_size_MHz": 4.65, "highest_NQR_line_MHz": 2.34}, "Cl4": {"Vzz_1e21_V_per_m2": -2.02, "asymmetry": 0.18, "Vzz_axis": "at 48° to its shortest bond (to Mn)", "isotope": "35Cl", "quadrupole_coupling_size_MHz": 3.98, "highest_NQR_line_MHz": 2.0}}}, "ground_state": {"method": "r²SCAN+U+rVV10", "program": "dft", "energy_above_hull_meV_per_atom": 11, "magnetic_order": "antiferromagnetic"}, "notes_on_the_results": {"notes": ["By Löwdin's projections, Cl1's p orbital along the axis of Vzz holds 1.89 electrons, and the two across it 1.86 each on average; Cl2's p orbital along the axis of Vzz holds 1.73 electrons, and the two across it 1.89 each on average; Cl3's p orbital along the axis of Vzz holds 1.89 electrons, and the two across it 1.86 each on average. These counts move charge from anions to cations, so they compare only between sites with like neighbours, and to about 0.03 electron. In our tests an imbalance of under 0.2 electron followed the gradient poorly.", "The remaining notes are on the crystal's structure and ground state.", "The crystal's relaxation moved far from the starting structure.", "The electrons with a U may settle in several states, and this is the lowest that a search found in this cell.", "The crystal has moments on Ag, which has no U, and in our tests on such compounds so narrow a gap in r²SCAN+U+rVV10 was typically a seventh of HSE06's."]}, "run_times": {"this_property": ["r²SCAN+U+rVV10 single point with electric field gradients (36 atoms, 54 k-points, spin-polarised): 98 s on 16 vCPUs (Intel Xeon).", "r²SCAN+U+rVV10 single point (36 atoms, 54 k-points, spin-polarised): 2.8 min on 16 vCPUs (Intel Xeon).", "Together these used 71 vCPU-minutes."]}}